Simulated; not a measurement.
{"material": "amorphous In₇₂Si₂₂Ge₆ oxide", "nominal_atomic_percent": {"Ge": 2.27, "In": 27.27, "O": 62.12, "Si": 8.33}, "how_its_cells_were_made": "The learned potential PET-MAD-S 1.6 cooled 6 melts of about 102 atoms (starting temperature 3400 to 4400 K) at 74 to 96 K/ps, with its pressure corrected to DFT's, to 45% of their starting temperature, and then to 300 K in a few ps. VASP, in r²SCAN+rVV10 without spin, then relaxed each glass's atoms and volume at 0 K. Springs kept the hot anions from pairing. So fast a quench leaves more disorder than a real glass has, and the composition may really crystallise or unmix.", "cell": "Number 4 of 6. One cell's values scatter about the glass's.", "atoms_in_the_cell": {"Ge": 2, "In": 28, "O": 62, "Si": 8}, "structure": {"method": "A learned potential's quench, last relaxed in r²SCAN+rVV10 by our DFT code.", "cubic_cell_side_angstrom": 10.943, "positions_angstrom": {"Ge": [[4.04, 9.89, 3.38], [2.21, 2.41, 10.09]], "In": [[6.59, 3.88, 7.12], [4.72, 3.13, 1.69], [6.69, 5.69, 4.47], [0.85, 7.54, 8.85], [9.1, 6.72, 6.44], [10.38, 0.45, 0.27], [2.99, 9.38, 6.12], [3.99, 6.19, 7.77], [6.63, 1.16, 4.56], [0.92, 9.46, 2.73], [8.28, 3.31, 1.66], [9.51, 3.77, 4.8], [6.51, 8.42, 9.71], [7.48, 1.45, 9.73], [6.8, 0.35, 1.55], [4.35, 1.47, 7.19], [5.26, 6.47, 1.8], [2.07, 10.73, 9.01], [1.33, 6.71, 5.42], [7.97, 8.62, 3.97], [10.88, 9.91, 5.89], [10.15, 5.81, 2.51], [1.82, 5.23, 10.86], [1.4, 3.37, 7.33], [3.33, 8.37, 10.87], [6.15, 9.01, 6.49], [3.81, 4.32, 4.85], [9.26, 6.09, 10.12]], "O": [[9.4, 4.81, 0.81], [4.65, 10.48, 6.66], [7.26, 7.38, 5.69], [8.36, 4.78, 3.33], [8.05, 2.36, 7.91], [9.42, 0.22, 7.04], [5.45, 1.35, 8.95], [4.16, 9.95, 9.58], [1.61, 10.7, 6.99], [1.23, 3.84, 9.4], [1.05, 2.04, 4.23], [2.42, 5.0, 6.54], [3.51, 2.66, 3.36], [5.19, 5.27, 6.09], [1.54, 9.09, 10.1], [10.51, 10.83, 3.98], [3.18, 0.92, 10.51], [2.92, 0.14, 4.23], [6.39, 10.54, 10.5], [2.23, 7.63, 7.12], [9.1, 10.92, 9.57], [2.94, 2.41, 5.79], [8.45, 1.99, 5.35], [10.42, 9.07, 8.0], [3.13, 6.55, 1.41], [2.71, 5.97, 4.01], [5.33, 7.78, 8.0], [1.42, 8.81, 4.79], [0.26, 6.61, 10.65], [5.41, 10.89, 3.08], [5.38, 4.44, 8.74], [7.98, 9.7, 2.05], [9.84, 2.49, 3.04], [2.96, 3.47, 0.37], [1.16, 4.94, 2.05], [9.14, 7.58, 2.4], [0.71, 0.76, 1.92], [6.48, 7.3, 3.16], [10.58, 5.61, 4.88], [2.87, 6.56, 9.54], [5.46, 4.83, 0.5], [0.88, 7.34, 2.7], [5.16, 4.76, 3.2], [10.13, 6.28, 8.14], [8.55, 1.41, 0.7], [5.28, 7.94, 0.35], [5.31, 1.46, 0.57], [9.7, 8.33, 5.25], [6.73, 2.24, 2.71], [4.34, 8.7, 4.62], [5.67, 2.45, 5.9], [2.72, 2.09, 8.34], [7.7, 9.27, 8.06], [10.46, 2.76, 6.65], [8.47, 8.13, 10.75], [7.2, 6.03, 9.7], [10.43, 9.47, 1.1], [8.08, 4.82, 6.07], [7.32, 3.45, 10.4], [7.23, 10.22, 5.13], [0.75, 1.29, 9.89], [3.0, 9.4, 2.04]], "Si": [[2.03, 6.22, 2.56], [6.33, 4.7, 10.07], [4.81, 0.44, 10.21], [8.99, 8.69, 1.24], [2.63, 1.73, 4.33], [9.13, 10.0, 8.26], [10.91, 1.3, 3.26], [9.12, 1.82, 6.81]]}}, "density": {"method": "The volume that VASP's r²SCAN+rVV10 gave after the learned potential's quench.", "known_error": "It was 4% from the measured density (root mean square) in 45 oxide glasses and dense films.", "g_per_cm3": 5.8}, "thermal_conductivity": {"method": "Calculated by the harmonic theory of Allen and Feldman, in r²SCAN+rVV10 without spin, by our plane-wave PAW DFT code. That relaxed the cell's atoms again at its volume, to 0.003 eV/Å, and found its force constants by perturbation theory, at 500 eV and Γ. They were interpolated to 4×4×4 wavevectors, with the long-ranged forces of the Born charges. A mode's diffusivity sums its couplings to the others by the heat flux, and we gave that sum's delta function a Gaussian's standard deviation of 1.1 meV, which is four spacings of the lower half of the modes. The modes have Bose–Einstein statistics, and the structure is frozen at every temperature. Anharmonicity, the long free paths of sound waves, any electrons' heat and a film's interfaces are left out.", "known_error": "It usually reads low, and it failed its check on films. For about 55 bulk oxide glasses at room temperature, it gave a median 0.8 of the measured value, and 0.65 to 1.1 for eight in ten. About a quarter of those were measured as diffusivities, which we multiplied by our own heat capacities. For 19 oxide and nitride films the median was 0.8 too, but that range was 0.5 to 1.6, and it predicted the changes between one laboratory's films no better than assuming none. In–Zn and In–Ga–Zn oxides read 0.45 to 0.75, and no oxide of Hf or Zr could be checked. Other temperatures are nearly unchecked, and the cold values can be much lower still, as Si₃N₄'s was at 100 K.", "at_300_k_w_per_m_k": 0.685, "along_x_y_and_z_at_300_k_w_per_m_k": [0.698, 0.67, 0.686], "by_temperature_w_per_m_k": {"100 K": 0.398, "150 K": 0.515, "200 K": 0.594, "250 K": 0.647, "300 K": 0.685, "400 K": 0.731, "500 K": 0.757, "600 K": 0.773}}, "dielectric_response": {"method": "Perturbation theory in r²SCAN+rVV10 by our DFT code, on a shifted 2×2×2 mesh, with the ions' part from the harmonic modes at Γ. One soft mode can dominate that part in a cell.", "known_error": "These weren't themselves checked against measurements. In 356 oxide cells both constants were a median 2% above those of a method in VASP, whose static constant erred by about 25% against measured oxides. That one was 1.6 to 1.8 times too high for five of nine films with much La or Zr, and only 0.4 to 0.6 of the four highest measured constants, those of Nb₂O₅, SrTa₂O₆, LaLuO₃ and a bismuth borate.", "electronic_dielectric_constant": 3.81, "static_dielectric_constant": 12.0, "mean_born_charges_e": {"Ge": 3.39, "In": 3.25, "O": -2.0, "Si": 3.27}}, "run_times": ["r²SCAN+rVV10 relaxation, perturbation theory with a field and Allen–Feldman sums in our DFT code (100 atoms): 588 s on 16 vCPUs (AMD EPYC)."]}